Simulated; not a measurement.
{"formula": "SmPdSn", "space_group": "Pnma", "property": "surface energy and work function", "of": {"face": "(0 0 1)", "termination": "PdSn, with Sm at 0.95 Å beneath it as cut"}, "method": {"name": "r²SCAN on a slab", "program": "our DFT code", "known_error": "In our r²SCAN tests, work functions were 0.2 eV too low on average and up to 0.7 (37 faces of 16 crystals), and five elements' mean surface energies within 21% of measurement; compounds' are untested."}, "notes": ["The surface stress is rough: in our test on one face of a metal, it went from 0.8 to 1.9 N/m with the mesh and the thickness.", "The slab is bare and stoichiometric. A learned potential (PET-OMat) chose its cut and starting positions, from which r²SCAN relaxed it. A reconstruction may have been missed, and no other thickness was tried.", "The values leave out spin–orbit coupling.", "The remaining notes are on the crystal's structure and ground state.", "Sm is calculated as trivalent, with its 4f electrons held in the core, so their moment and levels are left out. Its PAW file is pslibrary's, regenerated with an added f projector that was set by agreement with VASP.", "The ground state's values with spin–orbit coupling are our DFT code's without it, plus the changes that VASP finds in r²SCAN, since our DFT code can't add it with our PAW files that hold 4f electrons in the core."], "caution": "The crystal's structure or ground state is in some doubt; see the notes after the results.", "structure": {"cell": {"a": 7.383, "b": 4.664, "c": 7.968}, "sites": [["Sm", "4c", -0.0108, 0.25, 0.2053], ["Pd", "4c", 0.2005, 0.25, 0.5838], ["Sn", "4c", 0.3077, 0.25, 0.9121]], "relaxed_in": "r²SCAN", "starting_structure": "a measured one from the Crystallography Open Database", "slab": {"atoms": 24, "thickness_A": 15.9, "surface_cell": {"a": 4.66, "b": 7.38, "gamma": 90.0}}}, "values": {"surface_energy_J_per_m2": 1.36, "work_function_eV": 4.38, "tensile_surface_stress_averaged_over_directions_N_per_m": 1.4, "outer_atoms_move_out_from_slab_middle_A": {"Sn": 0.05, "Pd": -0.31}}, "ground_state": {"method": "r²SCAN", "program": "our DFT code", "energy_above_hull_meV_per_atom": 0, "magnetic_order_without_4f_moments": "none"}, "notes_on_the_results": {"notes": ["The cut breaks 11.6 Pd–Sn (2.70 Å), 11.6 Sm–Pd (3.14 to 3.40 Å) and 11.6 Sm–Sn (3.31 to 3.33 Å) bonds per nm², for the two new faces together.", "Another cut of this face gives 1.4 J/m².", "The remaining notes are on the crystal's structure and ground state.", "Learned potentials relaxed some other structures of this formula and put them higher, and DFT didn't calculate them, so one may still be lower."]}, "run_times": {"this_property": ["The learned potential PET-OMat, first guess at the structure, which DFT may not use (12 atoms): 9 s on 4 vCPUs (AMD EPYC).", "The learned potential PET-OMat, screening and relaxations of candidate slabs, 3 runs (at most 112 atoms): from 50 s (1 face) to 2.9 min (13 faces) on 16 vCPUs, summing to 4.8 min.", "Our DFT code, r²SCAN relaxation in a fixed cell (24 atoms, 32 k-points, cell with vacuum, 6 steps): 92 s on 4 vCPUs (AMD EPYC).", "Our DFT code, r²SCAN relaxation in a fixed cell, 3 runs (24 atoms, 40 k-points, cell with vacuum): from 58 s (6 steps) to 62 s (5 steps) on 16 vCPUs (Intel Xeon), summing to 3.0 min.", "Our DFT code, r²SCAN single point, 3 runs: from 64 s (24 atoms, 60 k-points, cell with vacuum) to 2.0 min (12 atoms, 720 k-points) on 4 vCPUs (Intel Xeon 6975P-C), summing to 4.4 min.", "Our DFT code, r²SCAN single point, 4 runs: from 30 s (12 atoms, 864 k-points) to 88 s (24 atoms, 96 k-points, cell with vacuum) on 16 vCPUs (Intel Xeon), summing to 4.3 min.", "Together these used 3.6 vCPU-hours.", "These runs were for 4 cuts of its faces together."]}}